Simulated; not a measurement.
{"film": "amorphous In–Ga oxide (In:Ga = 1:2)", "defect": "one added H", "method": "Plane-wave PAW DFT in VASP 6.6.1, with the potentials In_d, Ga_d_GW, Zn, O and H, at 450 eV, in a periodic amorphous cell of about 72 metal atoms, made self-consistent at the one k-point (¼, ¼, ¼). Each run begins with a rough one in PBEsol, which in a charged cell gives a BRMIX warning, as it starts from neutral atoms. Every run is a single point at a structure that r²SCAN relaxed in our DFT code, in a cell that a learned potential had quenched. A defect's structure is a minimum from a search about one site. It needn't be the lowest there, nor its charge the stable one. The cell has one defect for about 100 O, and a uniform background cancels any charge. Its O are matched to the perfect film's by the least movement, which also names any vacant site, and a distance from the defect is from the nearest of that site and its H. r²SCAN and LAK are meta-GGAs, and HSE06 is a screened hybrid. A quadrupole coupling, as NMR sees it, is C_Q = eQV_zz/h, where V_zz is the largest principal value in size of the electric field gradient at the nucleus, with the atoms at rest and no spin. η is that tensor's asymmetry, from 0 to 1, and near 1 the sign of C_Q means little. Q is 2.85783 for ²H, −25.58 for ¹⁷O, 772 for ¹¹⁵In, 107 for ⁷¹Ga and 122 for ⁶⁷Zn, in mb (Pyykkö, Mol. Phys. 116, 1328, 2018), the last good to 8%. The cores are frozen, so their polarisation is left out. The atoms described are any H, any hydroxyl's O, the nearest metal to any H on metal and, where electrons are trapped, the nearby metal or pair of metals whose spheres gain most s electrons in r²SCAN. Beside an H, those must also match the metals that hold the electrons in our DFT code. If that leaves no O or no metal, the most changed one is added, which is that within 4 Å whose 1s level the defect moves most, up or down. In, Ga and Zn count as bonded to O within 2.65, 2.35 and 2.5 Å, and to H within 2.45, 2.2 and 2.25, and H to O within 1.3.", "film's_making": "The film is modelled by 8 cubic, periodic and stoichiometric cells of 180 atoms, with no surface and no hydrogen of their own. A learned potential cooled each from a melt, at 10 K/ps from 1,900 to 700 K, at no pressure. r²SCAN relaxed the cells to zero pressure, though a cube keeps a shear stress of about 1 GPa, and aged them: it put a vacancy (neutral, and +2) or a proton at each O, or a hydride beside each metal atom, relaxed, undid that and relaxed again, and kept any form that was over 0.04 eV lower with no O–O or metal–metal bond. A wider search can still find lower ones. A sputtered or ALD film isn't made so, and its structure may differ.", "known_errors": "Against PySCF's r²SCAN with all electrons in 11 small molecules, the gradients at In, Ga and Zn were on average 10 to 12% too small with the usual potentials, and 2 to 4% with semicore ones, which free the next s and p shells. With either they were about 4% too small at O, and 3% too large at H. In four cells of amorphous InGaZnO₄, semicore potentials raised In's by 10%, Ga's by 9% and Zn's by 4%. No value here is corrected for that. In five defects' cells with the usual potentials, a cutoff of 600 eV or four k-points moved an element's in r²SCAN by under 1% on average. No larger cell was tried, and no second code has repeated a film.", "lab_check": "Against seven measured couplings of Zn, Ga and O in crystalline oxides and hydroxides, r²SCAN's median miss was 20%, which misses our bar of 15%, LAK's 20% and HSE06's 18%. r²SCAN's were 20 to 26% too small at three Ga, 43% at the one Zn, and up to 17% too large at three O. With semicore potentials, which we tried afterwards, its median miss was 18%. We found none at In or H, or in a film.", "series": "Quadrupole couplings: added H atoms in amorphous In–Ga oxide (In:Ga = 1:2)", "cell": {"name": "cell 7, site 124", "atoms_with_no_defect": "In24 Ga48 O108", "side_Å": 13.11, "film's_density_g/cm³": 5.82}, "charge": "−1", "hydrogen_is": "a hydroxyl", "atoms_within_4_Å_of_the_defect_or_described_below,_by_their_numbers_in_this_cell,_xyz_in_Å": "H 180: 0.00 0.00 0.00; O 172: 0.52 -0.55 0.63; O 121: 0.05 1.46 -1.45; O 150: -1.34 -1.04 -1.59; Ga 30: 1.61 0.49 1.85; Ga 62: -0.63 -1.97 1.53; O 178: -2.29 -1.24 0.88; In 14: 2.57 -1.08 -0.61; O 98: -1.78 1.65 1.84; In 11: -0.26 -0.04 -3.12; O 88: 3.03 0.61 0.70; Ga 32: -3.11 -0.62 -0.73; O 80: -0.67 -0.84 3.08; O 124: 2.05 -0.29 -2.60; O 90: 1.15 2.17 2.27; In 9: -1.56 2.75 -1.26; Ga 59: -0.91 -2.80 -1.88; O 179: -3.17 1.35 -0.63; Ga 34: 1.32 2.80 -1.72; O 103: -0.87 -3.54 -0.16; In 20: -2.61 -0.14 2.65; Ga 64: -0.57 2.81 2.46; O 81: 0.91 -3.16 1.88; O 146: 2.04 -0.66 3.22", "about_this_form": ["In r²SCAN this form's highest filled level lies over the conduction edge or within 0.3 eV of it, so in a larger cell the band may take its electrons.", "Its H is bonded as at charge +1, and metals nearby trap the two further electrons. Except in Ga-rich films with no In, such forms nearly always lie over their site's form at +1 in HSE06, even with the Fermi level at the conduction edge."], "nuclei": [{"nucleus": "²H of atom 180", "is": "a hydroxyl's H", "neighbours_(and_how_many_O_each_metal_has)": "nearest O at 0.982 and 2.06 Å; its O has Ga at 1.94 Å (4 O), Ga at 2.04 Å (6 O), In at 2.46 Å (3 O)", "C_Q_MHz": {"r²SCAN": 0.249, "LAK": 0.248, "HSE06": 0.25}, "η": {"r²SCAN": 0.02, "LAK": 0.03, "HSE06": 0.03}}, {"nucleus": "¹⁷O of atom 172", "is": "a hydroxyl's O", "neighbours_(and_how_many_O_each_metal_has)": "Ga at 1.94 Å (4 O), Ga at 2.04 Å (6 O), In at 2.46 Å (3 O); H at 0.982 Å", "from_the_defect_Å": 0.98, "in_the_perfect_film": "Ga at 1.87 Å (4 O), Ga at 1.95 Å (6 O), In at 2.14 Å (5 O)", "moved_from_there_Å": 0.65, "in_the_perfect_film_in_r²SCAN": {"C_Q_MHz": 5.66, "η": 0.17}, "C_Q_MHz": {"r²SCAN": -5.17, "LAK": -5.41, "HSE06": -5.27}, "η": {"r²SCAN": 0.91, "LAK": 0.85, "HSE06": 0.95}}, {"nucleus": "¹¹⁵In of atom 14", "is": "a metal with a share of the trapped electrons", "neighbours": "O at 2.19, 2.20 and 2.46 Å; nearest metal In at 3.01 Å", "from_the_defect_Å": 2.85, "in_the_perfect_film": "O at 2.07, 2.10, 2.14, 2.16 and 2.40 Å; nearest metal Ga at 2.95 Å", "moved_from_there_Å": 0.2, "s_electrons_gained_in_r²SCAN": 0.35, "in_the_perfect_film_in_r²SCAN": {"C_Q_MHz": -318, "η": 0.47}, "C_Q_MHz": {"r²SCAN": 300, "LAK": 300, "HSE06": 308}, "η": {"r²SCAN": 0.25, "LAK": 0.33, "HSE06": 0.27}}], "other_atoms_within_4_Å": {"columns": "the atom (and its neighbours), its distance from the defect in Å, C_Q in MHz in the perfect film in r²SCAN, the same here in r²SCAN, LAK and HSE06, and η here in r²SCAN", "rows": ["O 121 (In2Ga) 2.06 4.66 3.72 3.47 3.91 0.22", "O 150 (InGa2) 2.32 7.08 6.40 6.09 6.55 0.40", "Ga 30 (4 O) 2.50 20.4 19.6 19.7 20.2 0.45", "Ga 62 (6 O) 2.57 11.6 -11.7 -12.0 -12.1 0.76", "O 178 (InGa2) 2.75 5.51 5.60 5.25 5.82 0.69", "O 98 (In2Ga) 3.05 -4.23 -4.43 -4.21 -4.58 0.79", "In 11 (6 O) 3.13 250 230 227 240 0.55", "O 88 (InGa2) 3.17 5.94 5.70 5.32 5.90 0.30", "Ga 32 (5 O) 3.26 15.8 -14.6 -14.8 -15.1 0.78", "O 80 (InGa2) 3.26 3.04 4.23 3.97 4.41 0.55", "O 124 (In2Ga2) 3.32 -2.31 -2.22 -2.13 -2.28 0.17", "O 90 (Ga3) 3.34 4.74 4.60 4.22 4.81 0.79", "In 9 (5 O) 3.40 -258 -212 -210 -226 0.84", "Ga 59 (4 O) 3.49 17.5 14.8 14.7 15.2 0.84", "O 179 (In2Ga2) 3.51 -2.11 -2.04 -1.94 -2.13 0.65", "Ga 34 (4 O) 3.54 -14.7 14.2 14.2 14.8 0.88", "O 103 (Ga4) 3.65 2.60 3.09 2.92 3.24 0.40", "In 20 (6 O) 3.72 148 137 136 144 0.38", "Ga 64 (4 O) 3.78 -19.4 -19.6 -19.8 -20.7 0.77", "O 81 (InGa2) 3.79 4.23 4.19 4.00 4.34 0.41", "O 146 (InGa2) 3.86 4.61 5.26 4.95 5.40 0.27"]}, "run_times": ["r²SCAN ground state, with core levels and field gradients, in VASP, 2 runs (180 to 181 atoms): 553 to 566 s each on 16 vCPUs (Intel Xeon).", "LAK ground state, with core levels and field gradients, in VASP (181 atoms): 856 s on 16 vCPUs (AMD EPYC).", "HSE06 ground state, with core levels and field gradients, in VASP (181 atoms): 5,689 s on 16 vCPUs (Intel Xeon)."]}